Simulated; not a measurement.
{"formula": "K2Na3SiP3", "space_group": "Pnma", "property": "electric field gradients and quadrupole couplings", "method": {"name": "r²SCAN+rVV10", "program": "dft", "known_error": "In our tests on 74 crystals, 83 quadrupole couplings of various elements lay typically 10% from the measured ones, and within 25% four times in five, though small ones can be far off."}, "notes": ["The gradients are for atoms at rest. Vzz is the tensor's principal value of largest size. A coupling is the size of eQVzz/h, for the isotope's tabulated quadrupole moment Q (Stone, IAEA, INDC(NDS)-0833, 2021). A site's number counts its element's sites in the structure's order."], "caution": "Some of these results are doubtful; see the notes after them.", "values": {"sites": {"K1": {"Vzz_1e21_V_per_m2": 1.54, "asymmetry": 0.31, "isotope": "39K", "quadrupole_coupling_size_MHz": 2.24, "highest_NQR_line_MHz": 1.14}, "K2": {"Vzz_1e21_V_per_m2": 2.03, "asymmetry": 0.38, "isotope": "39K", "quadrupole_coupling_size_MHz": 2.96, "highest_NQR_line_MHz": 1.51}, "Na1": {"Vzz_1e21_V_per_m2": 0.44, "asymmetry": 0.06, "Vzz_axis": "at 86° to its shortest bond (to P)", "isotope": "23Na", "quadrupole_coupling_size_MHz": 1.11, "highest_NQR_line_MHz": 0.556}, "Na2": {"Vzz_1e21_V_per_m2": 0.42, "asymmetry": 0.5, "Vzz_axis": "along b", "isotope": "23Na", "quadrupole_coupling_size_MHz": 1.06, "highest_NQR_line_MHz": 0.552}, "Na3": {"Vzz_1e21_V_per_m2": 0.28, "asymmetry": 0.67, "Vzz_axis": "at 89° to its shortest bond (to P)", "isotope": "23Na", "quadrupole_coupling_size_MHz": 0.701, "highest_NQR_line_MHz": 0.376}, "Si": {"Vzz_1e21_V_per_m2": 6.53, "asymmetry": 0.1}, "P1": {"Vzz_1e21_V_per_m2": -5.02, "asymmetry": 0.78}, "P2": {"Vzz_1e21_V_per_m2": -5.55, "asymmetry": 0.81}, "P3": {"Vzz_1e21_V_per_m2": -6.24, "asymmetry": 0.31}}}, "structure": {"cell": {"a": 14.48, "b": 4.707, "c": 13.172}, "sites": [["K", "4c", 0.0104, 0.25, 0.1401], ["K", "4c", 0.3038, 0.25, 0.5582], ["Na", "4c", 0.059, 0.25, 0.4291], ["Na", "4c", 0.0868, 0.25, 0.6795], ["Na", "4c", 0.2568, 0.25, 0.2664], ["Si", "4c", 0.2967, 0.25, 0.9143], ["P", "4c", 0.1477, 0.25, 0.8918], ["P", "4c", 0.3573, 0.25, 0.0664], ["P", "4c", 0.3889, 0.25, 0.7847]], "relaxed_in": "r²SCAN+rVV10", "starting_structure": "a measured one from the Crystallography Open Database"}, "ground_state": {"method": "r²SCAN+rVV10", "program": "dft", "energy_above_hull_meV_per_atom": 0, "magnetic_order": "none"}, "notes_on_the_results": {"notes": ["Where the asymmetry is near 1, Vzz's sign and axis say little.", "The remaining notes are on the crystal's structure and ground state.", "At its size, the gap in r²SCAN+rVV10 is typically 20 to 40% too narrow, by our tests, and can be under half the real one."]}, "run_times": {"this_property": ["r²SCAN+rVV10 single point with electric field gradients (36 atoms, 60 k-points): 27 s on 16 vCPUs (AMD EPYC)."]}}